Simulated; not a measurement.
{"property": "core-level binding energies and their shifts (XPS)", "surface": "bare NiAl(110)", "species": "tBuNH2 (tert-butylamine), adsorbed whole. Its N is bonded to 1 Al of the surface.", "structure_from": "r²SCAN+rVV10 in our DFT code relaxed it, after a search with a learned potential. It's the lowest structure found in which the adsorbate stays whole, and its reactions, which may lead lower, weren't searched for. In that functional it lies at -1.22 eV from the clean slab and the free adsorbate.", "series": ["Core levels after adsorption of ammonia and the primary amines, RNH2, on bare NiAl(110), changing the group R", "Core levels after adsorption of tBuNH2 on bare silicides and aluminides, changing the compound"], "slab": "The slab was cut from the bulk crystal, with 4 atomic layers. The lowest 2 are held at the bulk's places. Here its cell has 32 Ni, 32 Al, 4 C, N and 11 H in all, on 0.92 nm², which makes 1.08 of the added species per nm².", "definition": "A binding energy is the energy that takes one electron out of that atom's core shell, with the other electrons relaxed and the nuclei held, as in the main line of an X-ray photoelectron spectrum (XPS). It counts from the Fermi level. For a shift from a gas, the clean face's work function is added. A shift is this line less the other, so that a positive one is a higher binding energy. Its initial-state part is the change in the depth of the shell's Kohn–Sham level without a hole, and its final-state part is the rest, which is negative where the hole is better screened. Satellites, multiplets and vibrations are left out.", "method": "Plane-wave PAW DFT in VASP 6.6.1, in r²SCAN, RPBE and PBEsol, all on that one structure, with a cutoff of 450 eV, real-space projectors, Gaussian smearing of 0.15 eV, a Γ-centred 3×3 mesh, and the Coulomb kernel cut off across the vacuum. The PAW files are Ni, Al_GW, C, N_GW and H. Each energy is the difference of two self-consistent total energies, with and without the hole (ΔSCF). The hole is spherical and has no spin, and the rest of the core is frozen. The runs have no spin. The electron goes to the Fermi level. Our own classical correction, for a charge and its mirror image with the calculated dipole, takes out the repulsion of the hole's periodic images. Charges are Bader's, from critic2, and count the hole's own. They're only a rough guide to a shift, since a hole makes its atom's basin swell, and the border between two atoms of one element moves easily. So a species' gain of Bader electrons overstates what the hole draws from the slab, most of all where its atom is bonded to the surface. A bond here is a distance within about 0.4 Å of the sum of two covalent radii.", "scale": "The calculation gives only differences, so each functional is made to match one measured line of each element, which no shift depends on: N 1s at 405.52 eV in NH3 gas (as given by Jana and Herbert, 2023); C 1s at 290.84 eV in CH4 gas (as given by Wang and Chong, 2025); Al 2p3/2 at 72.7 eV from the Fermi level in aluminium (as given by Preobrajenski et al., 2021); Ni 2p3/2 at 852.8 eV from the Fermi level in NiAl (as given by Hsu et al., 1988).", "known_errors": "Our lab check was on faces of metals, clean and with atoms or small molecules. r²SCAN missed 19 measured shifts of the substrate's own top atoms by 0.07 eV on average, or 20% of their mean size (RPBE by 0.06 eV and PBEsol by 0.06 eV), and by 0.1 at most, and had the right sign in 15 of the 15 of 0.2 eV or more. It missed 34 binding energies by 0.20 eV on average, or 0.05% (RPBE by 0.26 eV and PBEsol by 0.27 eV), and by 0.7 at most. In a change of those from one species or surface to another it missed by 0.29 eV, or 23% of the changes' mean size. That met our own marks. It had no case like this one, with such a species on this sort of substrate, so these values' errors may be larger. The scale of Al is set in a metallic crystal, and carries over to other materials less well. On such scales r²SCAN's binding energies of gases were off from measurements by -0.1 to +0.1 eV for Sn, -1.2 to -0.3 eV for Ti, -1.1 to -0.3 eV for Cr, +0.3 to +0.4 eV for Fe and +0.2 to +0.9 eV for Co (at most 0.3%), and no other element was tested. A distance between such a line and another element's has that error too, and shifts between like compounds should be surer. On the molecules by which we chose the PAW files, r²SCAN's shifts differed on average from those of all-electron PySCF, whose whole core relaxes, by 0.04 eV for N (1%; 8 molecules; 0.02 eV in the final-state part alone), 0.05 eV for C (1%; 10 molecules; 0.03 eV in the final-state part alone), 0.15 eV for Al (6%; 6 molecules; 0.09 eV in the final-state part alone) and 0.08 eV for Ni (8%; 3 molecules; 0.23 eV in the final-state part alone). In tests on Al, Cu or Ru, a line moved by 0.02 eV on average and 0.07 at most with the holes twice as far apart, at the same coverage (6 holes, in PBEsol); by 0.01 eV on average and 0.02 at most with a finer k-mesh (6 holes, in PBEsol); by 0.04 eV on average and 0.14 at most with a cutoff of 600 eV and exact projectors (6 holes, in r²SCAN). At the top of a tall species the holes' distance moved one by 0.11 eV. No thicker slab of a metal was tested. No shift of a surface species from a free molecule was checked against measurements, and such a one also has the error of the face's vacuum level. The lines are for this coverage, and include the field of the species in the other cells. In three PBEsol tests outside metals, a quarter of the coverage moved a line by 0.14 to 0.37 eV, or 14 to 27% of the species' change to the vacuum level. A line also depends on its structure: bonds 0.02 Å shorter moved one molecule's Hf 4f by 0.22 eV.", "substrate": {"about": "Its own lines are of a hole in a supercell of 128 atoms of the bulk crystal, at the slab's calculated lattice. The scales' crystals have lattices of their own, so even a pure metal's line can differ a little from the one that sets its scale.", "binding_energy_eV": {"Ni 2p3/2": {"r²SCAN": 852.87, "RPBE": 852.87, "PBEsol": 852.87}, "Al 2p3/2": {"r²SCAN": 72.42, "RPBE": 72.48, "PBEsol": 72.46}}, "clean_face's_work_function_eV": {"r²SCAN": 4.83, "RPBE": 4.62, "PBEsol": 4.81}, "work_function_with_the_species_in_r²SCAN_eV": 3.52}, "lines": [{"line": "N 1s", "atom": "N1", "which_is": "N in tBuNH2, bonded to 2 H and C, and to Al of the surface", "atoms_like_it_with_itself": 1, "bond_lengths_ang": {"H": [1.02, 1.02], "C": [1.51], "surface Al": [2.1]}, "height_over_the_clean_face's_outermost_heavy_atom_ang": 2.3, "binding_energy_eV": {"r²SCAN": 399.86, "RPBE": 399.87, "PBEsol": 399.86}, "shifts": [{"from": "free tBuNH2's N bonded to 2 H and C", "eV": {"r²SCAN": 0.16, "RPBE": 0.0, "PBEsol": 0.09}, "initial-state_part_in_r²SCAN_eV": 2.93, "final-state_part_in_r²SCAN_eV": -2.77}], "in_r²SCAN": {"bader_charge_without_and_with_the_hole_e": [-1.34, -1.35], "species'_gain_of_bader_electrons_with_the_hole": 0.37, "correction_for_the_hole's_images_already_included_eV": -0.06}}, {"line": "C 1s", "atom": "C2", "which_is": "C in tBuNH2, bonded to N and 3 C", "atoms_like_it_with_itself": 1, "bond_lengths_ang": {"N": [1.51], "C": [1.52, 1.52, 1.53]}, "height_over_the_clean_face's_outermost_heavy_atom_ang": 3.5, "doubt": "With a hole in every cell the work function is under 2 eV, so the species probably draws too many electrons. In one such test, putting the holes twice as far apart cut those by 30%, and the line by 0.11 eV.", "binding_energy_eV": {"r²SCAN": 286.72, "RPBE": 286.72, "PBEsol": 286.76}, "shifts": [{"from": "free tBuNH2's C bonded to N and 3 C", "eV": {"r²SCAN": 0.06, "RPBE": -0.1, "PBEsol": -0.04}, "initial-state_part_in_r²SCAN_eV": 1.86, "final-state_part_in_r²SCAN_eV": -1.8}], "in_r²SCAN": {"bader_charge_without_and_with_the_hole_e": [0.35, -0.73], "species'_gain_of_bader_electrons_with_the_hole": 0.34, "correction_for_the_hole's_images_already_included_eV": -0.2}}, {"line": "C 1s", "atom": "C3", "which_is": "C in tBuNH2, bonded to 3 H and C", "atoms_like_it_with_itself": 3, "bond_lengths_ang": {"H": [1.09, 1.09, 1.09], "C": [1.52]}, "height_over_the_clean_face's_outermost_heavy_atom_ang": 3.4, "doubt": "With a hole in every cell the work function is under 2 eV, so the species probably draws too many electrons. In one such test, putting the holes twice as far apart cut those by 30%, and the line by 0.11 eV.", "binding_energy_eV": {"r²SCAN": 285.11, "RPBE": 285.15, "PBEsol": 285.06}, "shifts": [{"from": "free tBuNH2's C bonded to 3 H and C", "eV": {"r²SCAN": -0.42, "RPBE": -0.56, "PBEsol": -0.52}, "initial-state_part_in_r²SCAN_eV": 1.39, "final-state_part_in_r²SCAN_eV": -1.81}], "in_r²SCAN": {"bader_charge_without_and_with_the_hole_e": [-0.04, -1.12], "species'_gain_of_bader_electrons_with_the_hole": 0.31, "range_of_the_like_atoms'_initial-state_shifts_from_this_one_eV": [-0.01, 0.29], "correction_for_the_hole's_images_already_included_eV": -0.17}}, {"line": "Al 2p3/2", "atom": "Al4", "which_is": "surface Al bonded to 6 Ni and 2 Al, and to N of the species", "atoms_like_it_with_itself": 1, "bond_lengths_ang": {"Ni": [2.5, 2.5, 2.54, 2.54, 2.72, 2.72], "Al": [2.89, 2.89], "species N": [2.1]}, "height_over_the_clean_face's_outermost_heavy_atom_ang": 0.2, "binding_energy_eV": {"r²SCAN": 72.79, "RPBE": 72.84, "PBEsol": 72.82}, "shifts": [{"from": "the substrate's own line", "eV": {"r²SCAN": 0.37, "RPBE": 0.36, "PBEsol": 0.37}, "initial-state_part_in_r²SCAN_eV": 0.48, "final-state_part_in_r²SCAN_eV": -0.11}], "in_r²SCAN": {"bader_charge_without_and_with_the_hole_e": [1.74, 0.34], "correction_for_the_hole's_images_already_included_eV": 0.0}}], "agreement_of_the_functionals": {"shifts_whose_sign_they_agree_on": 2, "shifts_whose_sign_they_disagree_on": 0, "other_shifts_within_0.1_eV_of_zero_in_one_or_more": 2, "their_mean_span": "0.12 eV, or 48% of the shifts' mean size"}, "clean_face's_top_atoms'_binding_energies_in_r²SCAN_eV": ["Al bonded to 6 Ni and 4 Al, 0.0 Å deep: 72.25", "Al bonded to 8 Ni and 6 Al, 2.1 Å deep: 72.27"], "structure": {"about": "In Å, with z along the outward normal. The atoms with lines are numbered, and the rest of the species and the slab's nearest atoms follow.", "cell_ang": [[11.43, 0.0, 0.0], [-5.715, 8.082, 0.0], [0.0, 0.0, 22.0]], "atoms": ["N1 0.00 0.00 0.00", "C2 0.01 0.91 1.20", "C3 -1.24 1.77 1.16", "Al4 0.01 0.46 -2.05", "C 0.02 0.04 2.46", "C 1.27 1.77 1.13", "H -0.86 -0.60 2.50", "H 0.91 -0.60 2.48", "H 0.03 0.66 3.35", "H -1.26 2.43 2.03", "H -1.26 2.39 0.26", "H -2.15 1.16 1.17", "H 2.17 1.15 1.12", "H 1.31 2.42 2.01", "H 1.27 2.38 0.23", "H 0.80 -0.64 0.06", "H -0.81 -0.62 0.06", "Ni -1.42 2.46 -2.48", "Ni 1.43 2.46 -2.48", "Ni 1.46 -1.58 -2.50", "Ni -1.44 -1.58 -2.50", "Ni -1.40 0.44 -4.38", "Ni 1.41 0.44 -4.38", "Al 2.88 0.44 -2.32", "Al -2.87 0.45 -2.32", "Al 0.01 2.47 -4.38", "Al 0.01 -1.58 -4.38", "Al 0.00 4.48 -2.30"]}, "run_times": ["the ground state of a slab in VASP, in PBEsol and then RPBE and then r²SCAN (80 atoms): 1,150 s on 16 vCPUs (AMD EPYC).", "a core hole of a slab in VASP, in PBEsol and then RPBE and then r²SCAN, 4 runs (80 atoms): 999 to 1,104 s each on 16 vCPUs (AMD EPYC, Intel Xeon)."]}